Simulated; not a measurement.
{"formula": "AgNiBr4", "space_group": "P2/m", "property": "relaxed structure and formation energy", "method": {"name": "r²SCAN+U+rVV10 (U = 2.4 eV on Ni)", "program": "dft", "known_error": "On oxides and halides with a U in our tests, it missed measured formation enthalpies by 0.03 eV per atom and volumes by 2% on average. Its competing phases and elements may have used any of our builds. Put on one zero, their energies agreed within 0.13 meV per atom in nine of ten, but about one magnetic run in fifty ended in another state."}, "notes": ["A learned potential took the relaxation's first steps, and DFT finished it. No distortion of lower symmetry was looked for, except any that an order of spins or orbitals brings, so the crystal may be unstable against one.", "The hull is built from a list of measured and predicted phases of these elements, in the same method. Most of those were relaxed by a learned potential and then loosely by DFT, which in a few left the potential's cell as it was.", "The energies of the metals with a U, and of O₂, F₂ and Cl₂, each have a shift that is fitted to measured formation enthalpies.", "The states at the Fermi level are averaged over about 0.1 eV.", "A label such as Br1 counts that element's sites, in the structure's order.", "The formation energy is relative to fcc Ag, Ni's fitted energy and solid Br₂.", "Our list of phases has no other structure of this formula, so none was compared.", "r²SCAN+U+rVV10 can choose the wrong magnetic order, or give one to a crystal that really has none."], "caution": "Some of these results are doubtful; see the notes after them.", "values": {"formation_energy_eV_per_atom": -0.453, "energy_above_hull_meV_per_atom": 35, "band_gap_eV": 0.0, "states_at_fermi_level_per_eV_per_atom": 0.45, "unenhanced_sommerfeld_coefficient_mJ_per_K2_per_mol_of_atoms": 1.05, "density_g_per_cm3": 5.33, "volume_Å3_per_atom": 25.22, "magnetic_order": "ferromagnetic", "kind_of_order_is_decided_in_this_method": false, "net_moment_μB_per_formula_unit": 3.0, "dimensions_of_bonding": 2, "is_polar": false, "nearest_neighbours_Å": {"Ni–Br": 2.56, "Ag–Br": 2.71}, "neighbours": {"Ag": "6 Br (4 at 2.71 and 2 at 2.74 Å) [AgBr₆ octahedron, angles 84 to 96°]", "Ni": "6 Br (2 at 2.56 and 4 at 2.57 Å) [NiBr₆ octahedron, angles 87 to 93°]", "Br1": "2 Ni at 2.57 Å and 1 Ag at 2.74 Å", "Br2": "1 Ni at 2.56 Å and 2 Ag at 2.71 Å"}, "shortest_distances_of_other_pairs_Å": {"Ag–Ag": 3.74, "Ni–Ni": 3.74, "Ag–Ni": 3.81}, "lowest_mixture_of_other_formulas": [{"formula": "NiBr2", "space_group": "R-3m", "share_of_atoms": 0.5, "formation_energy_eV_per_atom": -0.666, "structure_is_from": "the Materials Project"}, {"formula": "Ag3Br4", "space_group": "C2/m", "share_of_atoms": 0.389, "formation_energy_eV_per_atom": -0.397, "structure_is_by_analogy": true}, {"formula": "Br2", "share_of_atoms": 0.111}], "energy_above_that_mixture_meV_per_atom": 35}, "structure": {"cell": {"a": 6.641, "b": 3.736, "c": 6.511, "beta": 110.46}, "sites": [["Ag", "1a", 0, 0, 0], ["Ni", "1e", 0.5, 0.5, 0], ["Br", "2m", 0.2674, 0, 0.7612], ["Br", "2n", 0.2746, 0.5, 0.2478]], "relaxed_in": "r²SCAN+U+rVV10 (U = 2.4 eV on Ni)", "before_relaxation": {"source": "a calculated one from the Alexandria database", "space_group": "P2/m", "cell": {"a": 7.206, "b": 3.686, "c": 7.354, "beta": 117.36}, "sites": [["Ag", "1a", 0, 0, 0], ["Ni", "1e", 0.5, 0.5, 0], ["Br", "2m", 0.2764, 0, 0.7743], ["Br", "2n", 0.2904, 0.5, 0.2104]]}}, "notes_on_the_results": {"notes": ["Through its 6 Br, Ag shares edges with 2 Ag and 4 Ni. Through its 6 Br, Ni shares edges with 4 Ag and 2 Ni.", "The strongest bonds, judged by their lengths, form layers, and the shortest contact between those is Br–Br at 3.59 Å.", "The magnetic order is undecided, since the lowest states are too close to rank with confidence.", "Occupations of the d shells' natural orbitals, out of 1 for each spin, with U = 2.4 eV on Ni: Ni, majority 1.00 × 5 and minority 1.00, 0.99 × 2, 0.20 × 2.", "The electrons with a U may settle in several states, and this is the lowest that a search found in this cell.", "The crystal comes out as a metal with its U, which suits insulators: a U favours moments, and an order of charges or orbitals that would open a gap can be missed."]}, "run_times": {"relaxation_and_ground_state": ["The learned potential PET-OMat, first guess at the structure, which DFT may not use (6 atoms): 11 s on 4 vCPUs (AMD EPYC).", "r²SCAN+U+rVV10 single point, 16 runs (6 atoms): from 11 s (32 k-points, spin-polarised, light settings) to 25 s (180 k-points, spin-polarised, light settings) on 4 vCPUs (Intel Xeon), summing to 5.2 min.", "r²SCAN+U+rVV10 single point, 18 runs (spin-polarised, light settings): from 7 s (12 atoms, 105 k-points) to 30 s (24 atoms, 72 k-points) on 16 vCPUs, summing to 4.9 min.", "r²SCAN+U+rVV10 search for the lowest filling of the orbitals, 2 runs (6 atoms, 16 k-points, spin-polarised, light settings): 20 to 26 s each on 4 vCPUs (Intel Xeon).", "r²SCAN+U+rVV10 relaxation, 5 runs (spin-polarised): from 17 s (6 atoms, 210 k-points, 10 steps) to 1.8 min (12 atoms, 320 k-points, 6 steps) on 16 vCPUs, summing to 4.2 min.", "r²SCAN+U+rVV10 single point with band energies, 2 runs (6 atoms, 640 k-points, spin-polarised): 19 s (bands at 43 k-points) and 32 s (bands at 394 k-points) on 16 vCPUs (Intel Xeon).", "Together these used 3.1 vCPU-hours."]}}